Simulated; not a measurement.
{"series": "HfCpCl3* (Cp is cyclopentadienyl, C5H5), on the clean faces of conductors", "what_changes": "the face", "about": "These values are gathered from the members' own records, and the series may have further members that aren't given here. A pair of members is compared in the methods that have both. The methods disagree on it if two put it in opposite orders, each by more than any stated margin, and it's otherwise too close to tell if one is within that margin. Signs are counted likewise. A percentage is null where the mean size is within the margin. Agreement between methods doesn't show that they're right.", "quantities": [{"quantity": "the energy of HfCpCl3(g) → HfCpCl3*, in eV", "methods_and_checks": ["Plane-wave PAW DFT. rev-vdW-DF2 made the structures and vibrations, from starts that learned potentials proposed, and r²SCAN+rVV10, optB88-vdW and RPBE are single points on those structures. optB88-vdW is close kin to rev-vdW-DF2, so their agreement shows little, and RPBE has no dispersion, so it binds large fragments too weakly. A star marks what is adsorbed. Each fragment is alone in its cell on a clean face, where a film that grows is crowded and rough. Energies are electronic, with no zero-point energy unless they say so. Against 9 binding energies of H, O and small molecules on Ru, Rh and Ir, derived from measurements, the mean absolute error was 0.33 eV (29% of the mean size) in rev-vdW-DF2, 0.49 (43%) in r²SCAN+rVV10, 0.33 (29%) in optB88-vdW and 0.29 (25%) in RPBE. In rev-vdW-DF2, all of them were too strong. RPBE's error is mostly that of NH₃ and two alkanes, which it binds too weakly or not at all. In rev-vdW-DF2, 7 differences between them of over 0.2 eV (0.61 on average) were 25% off, and 100% had the right sign. So rev-vdW-DF2 missed our pass mark (0.2 eV and 25%, with differences under 50% off and 85% right in sign). Trends between faces are barely tested. No measured case had a halogen, a precursor or a large ligand, or was on Mo or a compound. In all 26 whole reactions that were checked against tabulated enthalpies (of metal halides, carbonyls and RuO₄), all four methods put the way from the gaseous precursor to the film too far uphill, by a mean 1.6 to 1.9 eV a molecule (47% to 57% of the mean size). Their spread doesn't show this error, and how it's shared among the steps is unknown."], "members": [{"member": "HfN(100)", "rev-vdW-DF2": -3.48, "r²SCAN+rVV10": -4.06, "optB88-vdW": -3.67, "RPBE": -1.44}, {"member": "HfSi(210)", "rev-vdW-DF2": -2.38, "r²SCAN+rVV10": -2.48, "optB88-vdW": -2.4, "RPBE": -0.47}], "agreement": {"margin": 0.05, "all methods but RPBE": {"on_each_member's_sign": {"agree": 2, "disagree": 0}, "on_each_pair's_order": {"agree": 1, "disagree": 0}}, "all methods": {"on_each_member's_sign": {"agree": 2, "disagree": 0}, "on_each_pair's_order": {"agree": 1, "disagree": 0}}, "r²SCAN+rVV10 against rev-vdW-DF2": {"on_each_member's_sign": {"agree": 2, "disagree": 0}, "on_each_pair's_order": {"agree": 1, "disagree": 0}, "mean_difference": -0.34, "mean_absolute_difference_as_percent_of_the_mean_size": 11.6, "mean_absolute_difference_in_changes_between_members_as_percent_of_their_mean_size": 43.6}, "optB88-vdW against rev-vdW-DF2": {"on_each_member's_sign": {"agree": 2, "disagree": 0}, "on_each_pair's_order": {"agree": 1, "disagree": 0}, "mean_difference": -0.105, "mean_absolute_difference_as_percent_of_the_mean_size": 3.6, "mean_absolute_difference_in_changes_between_members_as_percent_of_their_mean_size": 15.5}, "RPBE against rev-vdW-DF2": {"on_each_member's_sign": {"agree": 2, "disagree": 0}, "on_each_pair's_order": {"agree": 1, "disagree": 0}, "mean_difference": 1.98, "mean_absolute_difference_as_percent_of_the_mean_size": 67.4, "mean_absolute_difference_in_changes_between_members_as_percent_of_their_mean_size": 11.8}}}]}